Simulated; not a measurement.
{"material": "amorphous Si₇₉Al₂₁ oxynitride with 27% N", "nominal_atomic_percent": {"Al": 7.87, "N": 16.89, "O": 45.66, "Si": 29.59}, "how_its_cells_were_made": "The learned potential PET-MAD-S 1.6 cooled 6 melts of about 100 atoms (starting temperature 4100 to 4400 K) at 90 to 96 K/ps, with its pressure corrected to DFT's, to 45% of their starting temperature, and then to 300 K in a few ps. VASP, in r²SCAN+rVV10 without spin, then relaxed each glass's atoms and volume at 0 K. Springs kept the hot anions from pairing. So fast a quench leaves more disorder than a real glass has, and the composition may really crystallise or unmix.", "cell": "Number 2 of 6. One cell's values scatter about the glass's.", "atoms_in_the_cell": {"Al": 7, "N": 17, "O": 45, "Si": 30}, "structure": {"method": "A learned potential's quench, last relaxed in r²SCAN+rVV10 by our DFT code.", "cubic_cell_side_angstrom": 10.971, "positions_angstrom": {"Al": [[1.81, 6.82, 10.84], [7.77, 8.51, 1.45], [4.49, 4.12, 4.45], [1.91, 1.54, 8.58], [4.65, 1.55, 2.92], [7.51, 6.86, 8.14], [7.82, 9.97, 7.28]], "N": [[0.64, 0.48, 7.65], [1.84, 7.08, 5.36], [8.64, 0.52, 8.01], [9.52, 8.98, 1.16], [0.07, 5.37, 3.76], [5.04, 1.48, 1.1], [3.89, 3.2, 3.04], [0.29, 8.07, 3.3], [1.52, 5.17, 9.91], [3.2, 5.99, 7.72], [6.32, 1.22, 3.83], [1.55, 9.79, 5.39], [5.48, 10.5, 10.02], [4.77, 2.63, 5.75], [1.2, 3.86, 1.48], [2.95, 4.39, 5.4], [3.39, 3.53, 0.32]], "O": [[7.0, 5.62, 9.21], [7.37, 9.5, 3.11], [0.91, 10.56, 2.87], [10.15, 7.29, 5.62], [10.77, 1.8, 2.46], [0.75, 8.17, 7.56], [3.36, 0.56, 8.46], [8.86, 0.57, 3.53], [0.38, 0.07, 0.43], [3.8, 0.19, 3.61], [7.62, 3.0, 8.91], [0.69, 8.3, 0.37], [5.11, 8.9, 4.21], [1.01, 5.08, 7.08], [7.88, 6.76, 1.68], [7.12, 9.7, 5.74], [2.83, 8.81, 3.05], [9.61, 9.46, 7.06], [2.28, 1.5, 1.69], [9.26, 7.03, 8.1], [2.78, 7.73, 9.81], [5.91, 5.08, 4.5], [4.99, 2.22, 9.5], [7.25, 8.78, 8.47], [10.24, 9.85, 9.48], [6.16, 3.85, 0.05], [2.61, 3.21, 7.86], [4.94, 9.8, 1.69], [7.22, 0.12, 1.32], [8.51, 5.2, 5.02], [8.61, 4.65, 10.93], [3.29, 8.58, 7.27], [1.82, 6.41, 1.61], [8.86, 4.42, 2.51], [9.69, 3.0, 4.5], [10.35, 6.2, 1.36], [6.8, 6.47, 6.64], [7.25, 7.35, 4.31], [6.1, 0.79, 7.77], [1.25, 2.42, 9.94], [7.45, 2.23, 6.27], [6.75, 8.51, 0.08], [2.28, 1.58, 5.9], [5.12, 7.8, 8.97], [10.88, 0.85, 5.05]], "Si": [[2.75, 3.09, 1.86], [2.32, 5.69, 6.2], [7.32, 4.27, 9.96], [10.69, 7.88, 1.71], [4.9, 2.8, 0.05], [4.18, 9.69, 3.14], [1.44, 9.32, 3.7], [10.18, 7.87, 7.14], [10.07, 1.57, 3.89], [8.74, 5.49, 1.32], [6.08, 8.91, 9.67], [7.43, 0.24, 2.95], [0.76, 5.32, 2.15], [1.92, 8.48, 6.43], [6.17, 1.88, 5.36], [9.52, 4.51, 4.0], [1.76, 3.72, 10.77], [0.87, 0.78, 1.81], [6.69, 8.82, 4.48], [5.64, 10.94, 0.72], [4.89, 0.73, 8.92], [1.13, 0.42, 6.0], [7.52, 1.76, 7.87], [2.03, 4.86, 8.34], [0.32, 6.89, 4.54], [3.16, 2.91, 6.23], [7.07, 5.96, 5.15], [10.15, 10.74, 8.11], [10.62, 9.66, 0.04], [3.61, 7.48, 8.47]]}}, "density": {"method": "The volume that VASP's r²SCAN+rVV10 gave after the learned potential's quench.", "known_error": "It was 4% from the measured density (root mean square) in 45 oxide glasses and dense films.", "g_per_cm3": 2.5}, "thermal_conductivity": {"method": "Calculated by the harmonic theory of Allen and Feldman, in r²SCAN+rVV10 without spin, by our plane-wave PAW DFT code. That relaxed the cell's atoms again at its volume, to 0.003 eV/Å, and found its force constants by perturbation theory, at 500 eV and Γ. They were interpolated to 4×4×4 wavevectors, with the long-ranged forces of the Born charges. A mode's diffusivity sums its couplings to the others by the heat flux, and we gave that sum's delta function a Gaussian's standard deviation of 1.6 meV, which is four spacings of the lower half of the modes. The modes have Bose–Einstein statistics, and the structure is frozen at every temperature. Anharmonicity, the long free paths of sound waves, any electrons' heat and a film's interfaces are left out.", "known_error": "It usually reads low, and it failed its check on films. For about 55 bulk oxide glasses at room temperature, it gave a median 0.8 of the measured value, and 0.65 to 1.1 for eight in ten. About a quarter of those were measured as diffusivities, which we multiplied by our own heat capacities. For 19 oxide and nitride films the median was 0.8 too, but that range was 0.5 to 1.6, and it predicted the changes between one laboratory's films no better than assuming none. In–Zn and In–Ga–Zn oxides read 0.45 to 0.75, and no oxide of Hf or Zr could be checked. Other temperatures are nearly unchecked, and the cold values can be much lower still, as Si₃N₄'s was at 100 K.", "at_300_k_w_per_m_k": 1.03, "along_x_y_and_z_at_300_k_w_per_m_k": [0.93, 1.06, 1.09], "by_temperature_w_per_m_k": {"100 K": 0.451, "150 K": 0.667, "200 K": 0.824, "250 K": 0.939, "300 K": 1.03, "400 K": 1.14, "500 K": 1.22, "600 K": 1.26}}, "dielectric_response": {"method": "Perturbation theory in r²SCAN+rVV10 by our DFT code, on a shifted 2×2×2 mesh, with the ions' part from the harmonic modes at Γ. One soft mode can dominate that part in a cell.", "known_error": "These weren't themselves checked against measurements. In 356 oxide cells both constants were a median 2% above those of a method in VASP, whose static constant erred by about 25% against measured oxides. That one was 1.6 to 1.8 times too high for five of nine films with much La or Zr, and only 0.4 to 0.6 of the four highest measured constants, those of Nb₂O₅, SrTa₂O₆, LaLuO₃ and a bismuth borate.", "electronic_dielectric_constant": 2.64, "static_dielectric_constant": 5.44, "mean_born_charges_e": {"Al": 2.72, "N": -2.09, "O": -1.74, "Si": 3.17}}, "run_times": ["r²SCAN+rVV10 relaxation, perturbation theory with a field and Allen–Feldman sums in our DFT code (99 atoms): 342 s on 16 vCPUs (AMD EPYC)."]}